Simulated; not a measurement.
{"material": "amorphous SiO₂/largely crystalline HfO₂ with an oxide layer of 75% Ti and 25% Sn", "family": "dipole layers between amorphous silica and largely crystalline hafnia", "design": {"dopant": "Sn", "codopant": "Ti", "share": 75}, "added_cations_1e14_per_cm2": {"Sn": 1.81, "Ti": 5.44}, "method": "Learned potentials made this structure. NEP89 quenched the two films, and PET-MAD relaxed them, and then, with every mass set to 25 u, melted the middle of the stack at 5000 K, held it at 3200 K for 4.5 ps, cooled it to 1400 K in 9 ps and then to 100 K, and relaxed it. r²SCAN at 500 eV (PAW, Γ point, dipole correction) then relaxed it for up to 12 steps, towards 0.12 eV/Å. Atoms tagged 0 stayed where the potentials put them, and those tagged 2 moved as one body. The undoped stacks' and crystalline oxides' values were calculated beforehand in the DFT code, with the same PAW files. A threshold shift is the vacuum step of a blank, which is the same stack with a layer of HfO₂, less this stack's.", "check_against_measurements": "This method missed its check: for six elements, differences between mean shifts were 0.32 V off, where 0.25 was allowed and predicting no change gives 0.44. That supports a large change's direction, and not its size. The other quantities are unchecked. No measured shift was compared for Sn. Measured with Ti alone, in other stacks: about +0.25 V for 1 nm of its oxide (Maeng et al., Applied Physics Letters 96, 082905, 2010).", "limits": "There is no silicon channel, gate metal or fixed charge, and the layer was put at the interface by hand. The potentials have no explicit long-range electrostatics. PET-MAD's energies favour large dipoles more than r²SCAN's do, so it probably exaggerates differences between layers. The slab's free faces can set its gap. The melt's height is fixed by an assumed volume for each oxide, which the added thickness mostly repeats.", "note": "This is one small glass. Its step scatters from glass to glass by 0.6 to 1.2 V, depending on the layer, so only the mean of many is a prediction. A state's shares are as the DFT code divides it among the atoms, and another division would give other shares.", "zero_of_the_shifts": "The blank only adds HfO₂ to HfO₂, which should shift nothing, yet its vacuum step lies 0.26 ± 0.05 V from that of the stack with no layer, for an unknown cause. So the zero of these shifts is unsure by about that much, and those from the blank were mostly more negative than the measured ones. This layer's mean shift is negative from the blank and positive from the stack with no layer, so the calculation doesn't show which way it moves a threshold.", "threshold_shift_of_all_cells_V": {"mean": -0.15, "standard_error": 0.065, "cells": 123, "mean_from_the_stack_with_no_layer": 0.126}, "r2SCAN": {"vacuum_step_hafnia_less_silica_eV": -2.206, "slab_gap_eV": 3.173, "highest_filled_state_shares": {"O": 0.95, "Si": 0.02, "Hf": 0.01, "Ti": 0.02, "Sn": 0.0}, "lowest_empty_state_shares": {"O": 0.19, "Si": 0.0, "Hf": 0.03, "Ti": 0.78, "Sn": 0.0}, "threshold_shift_V": 0.706, "largest_force_left_eV_per_angstrom": 0.049, "dopants": {"Sn": {"effective_coordination_number": 4.71, "oxygen_bond_angstrom": 2.019, "share_of_its_oxygens_on_Si": 0.67, "share_of_its_oxygens_on_Hf": 0.33}, "Ti": {"effective_coordination_number": 4.89, "oxygen_bond_angstrom": 1.915, "share_of_its_oxygens_on_Si": 0.19, "share_of_its_oxygens_on_Hf": 0.81}}, "Si_O_Si_bridges": 40, "oxygens_on_one_Si": 16, "O_O_bonds": 0}, "structure_from_the_learned_potentials": {"cell_angstrom": [10.5, 10.5, 29.0], "elements": "O Si O O O O Si O O O Si O O O Si O O Si O Si O Si O O O Si O Si Si O Si Si O O O O Si O O O O O Si O O O O O Si Si Si Si O O O O O O O O Si O O Si Si Si O O Si O Si O O Hf O Hf Hf Hf Hf O Hf O Hf Hf O O Hf O Hf O Hf O Hf O O Hf O O O Hf O Hf O O O O O O O O O O Hf O O O O O O O O O O O Hf Hf Hf O Hf O O Hf O O O O Hf O Hf O Hf O O O O O O O O Ti Ti O O Ti O Ti O Sn O O Ti O O Ti O O O Sn", "tags": "010100001001101001000101011101000010001111011110110101011011111010010011112211221221121212112222111112212221122121222111122212211112121112222121111111111111111111111111", "positions_angstrom": [[2.121, 7.28, 5.213], [6.663, 8.972, 9.912], [10.264, 1.556, 7.948], [1.89, 1.206, 18.648], [2.691, 8.242, 7.703], [8.355, 8.876, 6.768], [4.831, 10.38, 6.097], [0.05, 10.174, 5.987], [5.815, 0.361, 12.484], [6.27, 8.581, 8.336], [0.687, 0.964, 6.724], [9.096, 0.489, 14.791], [1.54, 2.543, 9.802], [10.127, 7.461, 5.584], [0.585, 0.319, 18.978], [0.096, 8.623, 8.0], [5.405, 4.219, 6.363], [4.576, 5.054, 10.016], [1.073, 3.748, 7.553], [0.381, 2.865, 8.707], [3.674, 9.359, 5.518], [6.482, 4.439, 14.98], [3.021, 3.514, 5.69], [8.088, 8.231, 15.638], [0.8, 4.905, 5.229], [6.826, 4.183, 11.796], [6.512, 4.464, 13.36], [2.259, 1.018, 13.252], [0.868, 6.426, 5.797], [5.832, 5.182, 11.013], [1.425, 3.586, 5.978], [3.498, 0.993, 8.32], [4.831, 1.484, 5.623], [4.603, 10.494, 7.689], [6.941, 0.11, 10.124], [6.742, 6.724, 6.606], [9.913, 8.779, 6.538], [4.023, 2.496, 7.922], [3.498, 0.927, 9.905], [3.963, 3.557, 10.255], [10.342, 3.07, 12.227], [0.631, 5.258, 11.109], [6.857, 8.356, 6.85], [1.936, 7.174, 12.414], [3.284, 5.94, 10.459], [9.761, 3.614, 9.578], [8.895, 6.805, 12.747], [1.055, 6.288, 7.416], [1.814, 6.387, 11.012], [9.909, 4.167, 11.114], [1.317, 7.613, 8.306], [8.669, 8.176, 11.857], [0.813, 2.128, 5.575], [10.084, 8.929, 11.662], [2.126, 0.716, 7.467], [5.429, 8.613, 14.026], [2.804, 1.984, 12.088], [6.137, 9.443, 5.854], [8.351, 1.174, 12.147], [1.33, 7.429, 9.875], [5.989, 9.231, 12.648], [5.25, 5.26, 15.675], [10.333, 9.62, 18.12], [5.452, 5.758, 6.976], [6.868, 1.08, 11.465], [3.242, 7.932, 6.185], [4.287, 6.706, 6.37], [5.584, 8.631, 11.136], [4.372, 2.923, 6.378], [5.309, 5.519, 8.583], [2.959, 2.338, 10.546], [7.616, 9.034, 12.741], [6.121, 1.578, 18.344], [2.181, 1.755, 16.439], [2.604, 3.389, 21.766], [4.355, 4.804, 22.252], [6.114, 8.849, 15.93], [4.688, 5.977, 17.433], [4.354, 10.051, 22.265], [6.109, 5.916, 21.971], [6.064, 8.407, 19.528], [9.603, 3.386, 21.77], [0.854, 4.801, 22.252], [2.735, 8.081, 19.837], [8.453, 2.602, 17.264], [2.604, 0.664, 21.969], [9.651, 8.302, 19.602], [4.353, 8.677, 23.737], [9.77, 9.615, 16.033], [7.85, 3.428, 23.724], [4.276, 0.575, 18.496], [1.447, 7.675, 16.727], [9.605, 2.135, 23.354], [2.604, 8.637, 21.782], [4.351, 3.432, 23.722], [0.855, 10.049, 22.265], [10.475, 8.331, 14.54], [7.82, 7.26, 19.912], [4.418, 7.16, 19.375], [0.747, 6.07, 17.622], [4.252, 2.058, 19.948], [7.856, 4.801, 22.255], [0.854, 6.235, 23.782], [5.753, 9.614, 17.98], [4.355, 0.992, 23.782], [6.101, 3.391, 21.768], [6.102, 8.639, 21.782], [7.768, 2.226, 20.041], [2.691, 5.361, 17.977], [0.855, 0.991, 23.784], [0.857, 3.43, 23.722], [0.928, 7.168, 19.539], [2.605, 7.382, 23.361], [9.882, 1.378, 19.196], [7.86, 6.235, 23.785], [9.604, 0.658, 21.974], [6.106, 0.664, 21.971], [10.402, 5.575, 15.768], [9.081, 2.882, 14.679], [0.878, 4.116, 19.954], [0.839, 9.791, 20.229], [9.606, 5.914, 21.967], [9.602, 8.635, 21.78], [4.354, 6.236, 23.781], [5.989, 3.238, 19.641], [7.853, 10.049, 22.267], [6.105, 2.139, 23.352], [6.493, 2.889, 15.416], [2.817, 3.494, 19.402], [7.9, 4.696, 20.098], [0.66, 3.109, 16.712], [2.605, 2.14, 23.351], [2.748, 9.314, 18.333], [2.603, 5.916, 21.966], [4.389, 9.708, 20.169], [9.346, 7.174, 17.96], [9.48, 3.373, 19.604], [7.855, 0.99, 23.787], [9.606, 7.382, 23.361], [0.855, 8.677, 23.737], [6.106, 7.384, 23.363], [6.209, 4.752, 18.234], [7.85, 8.676, 23.738], [4.337, 4.565, 20.117], [3.51, 2.738, 17.616], [0.653, 0.634, 13.051], [6.483, 2.651, 11.297], [6.405, 0.222, 15.48], [4.216, 7.862, 16.435], [9.526, 3.745, 16.237], [7.661, 1.487, 15.745], [6.477, 7.17, 17.747], [7.886, 9.838, 19.927], [7.814, 0.844, 18.752], [3.67, 0.234, 16.554], [9.631, 1.724, 13.233], [1.2, 10.373, 16.077], [9.081, 6.718, 14.711], [2.734, 9.932, 13.297], [8.37, 4.548, 11.463], [2.694, 9.029, 16.54], [2.499, 1.924, 14.543], [9.451, 4.786, 18.1], [7.824, 5.953, 18.545], [7.891, 5.2, 15.503], [8.278, 0.103, 17.145], [7.993, 8.091, 10.357], [1.066, 8.875, 12.927]]}, "structure_after_r2SCAN": {"cell_angstrom": [10.5, 10.5, 29.0], "elements": "O Si O O O O Si O O O Si O O O Si O O Si O Si O Si O O O Si O Si Si O Si Si O O O O Si O O O O O Si O O O O O Si Si Si Si O O O O O O O O Si O O Si Si Si O O Si O Si O O Hf O Hf Hf Hf Hf O Hf O Hf Hf O O Hf O Hf O Hf O Hf O O Hf O O O Hf O Hf O O O O O O O O O O Hf O O O O O O O O O O O Hf Hf Hf O Hf O O Hf O O O O Hf O Hf O Hf O O O O O O O O Ti Ti O O Ti O Ti O Sn O O Ti O O Ti O O O Sn", "tags": "010100001001101001000101011101000010001111011110110101011011111010010011112211221221121212112222111112212221122121222111122212211112121112222121111111111111111111111111", "positions_angstrom": [[2.121, 7.28, 5.213], [6.706, 9.016, 9.868], [10.264, 1.556, 7.948], [2.051, 1.28, 18.511], [2.691, 8.242, 7.703], [8.355, 8.876, 6.768], [4.831, 10.38, 6.097], [0.05, 10.174, 5.987], [5.886, 0.445, 12.404], [6.27, 8.581, 8.336], [0.687, 0.964, 6.724], [9.228, 0.579, 14.716], [1.549, 2.568, 9.8], [10.127, 7.461, 5.584], [0.756, 0.379, 18.838], [0.096, 8.623, 8.0], [5.405, 4.219, 6.363], [4.6, 5.083, 10.014], [1.073, 3.748, 7.553], [0.381, 2.865, 8.707], [3.674, 9.359, 5.518], [6.604, 4.514, 14.922], [3.021, 3.514, 5.69], [8.218, 8.324, 15.526], [0.8, 4.905, 5.229], [6.885, 4.232, 11.728], [6.624, 4.422, 13.312], [2.326, 1.082, 13.175], [0.868, 6.426, 5.797], [5.846, 5.237, 11.023], [1.425, 3.586, 5.978], [3.498, 0.993, 8.32], [4.831, 1.484, 5.623], [4.603, 10.494, 7.689], [6.991, 0.157, 10.043], [6.742, 6.724, 6.606], [9.913, 8.779, 6.538], [4.023, 2.496, 7.922], [3.5, 0.938, 9.903], [4.004, 3.584, 10.216], [10.373, 3.17, 12.218], [0.667, 5.307, 11.068], [6.857, 8.356, 6.85], [1.965, 7.222, 12.4], [3.318, 5.967, 10.469], [9.768, 3.634, 9.565], [8.962, 6.883, 12.665], [1.055, 6.288, 7.416], [1.853, 6.425, 11.001], [9.94, 4.235, 11.075], [1.317, 7.613, 8.306], [8.742, 8.253, 11.77], [0.813, 2.128, 5.575], [10.157, 9.001, 11.565], [2.126, 0.716, 7.467], [5.538, 8.701, 13.963], [2.889, 2.064, 12.048], [6.137, 9.443, 5.854], [8.412, 1.235, 12.06], [1.368, 7.471, 9.876], [6.078, 9.32, 12.582], [5.368, 5.371, 15.547], [10.49, 9.689, 17.991], [5.452, 5.758, 6.976], [6.93, 1.146, 11.364], [3.242, 7.932, 6.185], [4.287, 6.706, 6.37], [5.645, 8.692, 11.103], [4.372, 2.923, 6.378], [5.309, 5.519, 8.583], [2.99, 2.378, 10.498], [7.707, 9.131, 12.658], [6.296, 1.674, 18.192], [2.318, 1.859, 16.343], [2.775, 3.445, 21.607], [4.526, 4.859, 22.093], [6.265, 8.951, 15.828], [4.823, 6.088, 17.3], [4.525, 10.106, 22.106], [6.28, 5.971, 21.812], [6.218, 8.48, 19.392], [9.774, 3.441, 21.611], [1.025, 4.856, 22.093], [2.871, 8.164, 19.669], [8.655, 2.682, 17.23], [2.775, 0.719, 21.81], [9.798, 8.368, 19.454], [4.524, 8.732, 23.578], [9.913, 9.698, 15.928], [8.021, 3.484, 23.565], [4.451, 0.656, 18.351], [1.614, 7.763, 16.599], [9.776, 2.19, 23.194], [2.775, 8.693, 21.623], [4.522, 3.487, 23.563], [1.026, 10.104, 22.106], [10.59, 8.404, 14.45], [7.974, 7.314, 19.776], [4.568, 7.255, 19.237], [0.9, 6.156, 17.472], [4.425, 2.146, 19.786], [8.027, 4.857, 22.096], [1.025, 6.291, 23.623], [5.923, 9.713, 17.861], [4.526, 1.048, 23.623], [6.272, 3.446, 21.609], [6.273, 8.694, 21.623], [7.933, 2.289, 19.922], [2.837, 5.469, 17.864], [1.026, 1.047, 23.624], [1.028, 3.485, 23.563], [1.068, 7.24, 19.383], [2.776, 7.438, 23.202], [10.057, 1.43, 19.083], [8.031, 6.29, 23.626], [9.775, 0.714, 21.815], [6.278, 0.719, 21.812], [10.534, 5.665, 15.622], [9.136, 2.947, 14.614], [1.029, 4.18, 19.796], [1.035, 9.846, 20.075], [9.777, 5.969, 21.808], [9.774, 8.69, 21.621], [4.525, 6.292, 23.622], [6.164, 3.328, 19.481], [8.024, 10.104, 22.108], [6.276, 2.195, 23.193], [6.613, 3.007, 15.486], [2.979, 3.595, 19.258], [8.06, 4.749, 19.932], [0.799, 3.23, 16.597], [2.776, 2.195, 23.192], [2.907, 9.402, 18.18], [2.774, 5.971, 21.807], [4.557, 9.788, 20.021], [9.488, 7.277, 17.799], [9.639, 3.432, 19.416], [8.026, 1.045, 23.628], [9.777, 7.437, 23.202], [1.026, 8.732, 23.578], [6.277, 7.44, 23.204], [6.367, 4.857, 18.089], [8.021, 8.731, 23.579], [4.515, 4.65, 19.966], [3.654, 2.864, 17.475], [0.73, 0.688, 12.916], [6.567, 2.717, 11.172], [6.562, 0.327, 15.35], [4.371, 7.963, 16.341], [9.659, 3.848, 16.122], [7.788, 1.589, 15.688], [6.628, 7.269, 17.613], [8.046, 9.888, 19.803], [7.965, 0.912, 18.651], [3.82, 0.338, 16.419], [9.694, 1.767, 13.149], [1.333, 10.468, 15.969], [9.198, 6.806, 14.608], [2.807, 10.001, 13.255], [8.41, 4.658, 11.398], [2.843, 9.128, 16.374], [2.527, 2.02, 14.447], [9.605, 4.896, 17.953], [7.972, 6.036, 18.388], [8.01, 5.299, 15.414], [8.41, 0.17, 17.042], [8.045, 8.145, 10.288], [1.14, 8.956, 12.82]]}, "run_times": ["melt and quench of 2 cells with the learned potential PET-MAD, 64 runs (168 atoms): 2,200 to 5,316 s each on 4 vCPUs (AMD EPYC, Intel Xeon).", "r²SCAN relaxation, 128 runs (168 atoms): 105 to 1,274 s each on 16 vCPUs (AMD EPYC, Intel Xeon).", "HSE06 single point, 4 runs (168 atoms): 670 to 1,073 s each on 16 vCPUs (AMD EPYC, Intel Xeon)."]}